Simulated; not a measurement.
{"formula": "Cs2Ac2IrO7", "space_group": "R-3c", "property": "electric field gradients and quadrupole couplings", "method": {"name": "r²SCAN", "program": "dft", "known_error": "These runs use the DFT code's usual PAW data, as the ground state did."}, "notes": ["The gradients are for atoms at rest. Vzz is the tensor's principal value of largest size. A coupling is the size of eQVzz/h, for the isotope's tabulated quadrupole moment Q (Stone, IAEA, INDC(NDS)-0833, 2021). A site's number counts its element's sites in the structure's order.", "Spin–orbit coupling is left out, which can move the gradients at and beside Ir. In our tests it moved some heavy elements' by next to nothing, and Bi's in Bi₂Se₃ by over half.", "We haven't compared a gradient at Ac with measurement, so the known error doesn't cover it.", "The gradients are those of the magnetic state, whose order, uneven filling of the orbitals or slight distortion can give a site a gradient or an asymmetry that the structure's symmetry forbids. Where it makes a site's atoms differ, the largest is given. An NQR line leaves out the hyperfine field of that order, which would split it.", "The gradient at Ir depends on how its open d shell is filled, which spin–orbit coupling, left out here, can change. In our tests on four salts of Fe with nearly degenerate d orbitals, the splittings were mostly 1.6 to 3 times too large.", "The remaining notes are on the crystal's structure and ground state.", "With spin–orbit coupling a gap in r²SCAN is usually too narrow, so it needn't be nearer the real one than the gap without.", "The magnetic orders were compared without spin–orbit coupling, which is strong on Ir, and can change which is lowest.", "r²SCAN can choose the wrong magnetic order, or give one to a crystal that really has none."], "caution": "The crystal's structure or ground state is in some doubt; see the notes after the results.", "structure": {"cell": {"a": 5.925, "c": 41.712}, "sites": [["Cs", "12c", 0, 0, 0.0872], ["Ac", "12c", 0, 0, 0.1918], ["Ir", "6b", 0, 0, 0], ["O", "6a", 0, 0, 0.25], ["O", "36f", 0.0239, 0.4432, 0.1916]], "relaxed_in": "r²SCAN", "starting_structure": "a guess, made by putting other elements into another crystal's structure, and relaxing or resizing it with learned potentials"}, "values": {"sites": {"Cs": {"Vzz_1e21_V_per_m2": -14.3, "asymmetry": 0.0, "isotope": "133Cs", "quadrupole_coupling_size_MHz": 1.19, "highest_NQR_line_MHz": 0.255}, "Ac": {"Vzz_1e21_V_per_m2": -19.8, "asymmetry": 0.06}, "Ir": {"Vzz_1e21_V_per_m2": 5.92, "asymmetry": 0.02, "Vzz_axis": "along c", "isotope": "191Ir", "quadrupole_coupling_size_MHz": 117, "highest_NQR_line_MHz": 58.4}, "O1": {"Vzz_1e21_V_per_m2": -3.27, "asymmetry": 0.01, "isotope": "17O", "quadrupole_coupling_size_MHz": 2.03, "highest_NQR_line_MHz": 0.608}, "O2": {"Vzz_1e21_V_per_m2": 6.77, "asymmetry": 0.08, "isotope": "17O", "quadrupole_coupling_size_MHz": 4.19, "highest_NQR_line_MHz": 1.26}}}, "ground_state": {"method": "r²SCAN", "program": "dft", "energy_above_hull_meV_per_atom": 0, "magnetic_order": "antiferromagnetic"}, "notes_on_the_results": {"notes": ["Among the atoms of Ir, Vzz lies along 2 different directions.", "By Löwdin's projections in the DFT code, Ir's d orbitals hold 6.55 electrons, and dxy + dx²−y² − (dxz + dyz)/2 − dz² is −0.09, with z along the axis of Vzz. These counts move charge from anions to cations, so they compare only between sites with like neighbours, and to about 0.03 electron. A positive imbalance makes Vzz more positive, but uneven p orbitals, which aren't counted, often outweigh it.", "The gradient at Ir is less sure than the known error says.", "The remaining notes are on the crystal's structure and ground state.", "The ground state's band edges weren't searched for again with spin–orbit coupling, so its gap with that may be too wide.", "Without a U, the gap in r²SCAN of a compound with moments on an open d shell can be several times too narrow."]}, "run_times": {"this_property": ["r²SCAN single point with electric field gradients (48 atoms, 50 k-points, spin-polarised): 1.7 min on 16 vCPUs (Intel Xeon).", "r²SCAN single point (48 atoms, 50 k-points, spin-polarised): 2.9 min on 16 vCPUs (Intel Xeon).", "Together these used 72 vCPU-minutes."]}}